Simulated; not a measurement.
{"formula": "Yb", "space_group": "Fm-3m", "property": "relaxed structure and ground state", "method": {"name": "rev-vdW-DF2", "program": "VASP 6.6.1", "in_general": "The crystal is relaxed with density functional theory in VASP, a plane-wave PAW code, using rev-vdW-DF2, a nonlocal van der Waals functional, with spin. DFT starts from a learned potential's guess (PET-MAD or PET-OMat) where that lies near the starting structure, and from the starting structure too where the guess goes far. A few collinear magnetic orders are tried wherever a moment survives, and the relaxation keeps the starting symmetry unless such an order lowers it. All this is at 0 K, for perfectly ordered crystals, without zero-point energy, spin–orbit coupling or a Hubbard U. VASP gives the energies, forces and stresses, and our own optimiser moves the atoms and the cell, with the stress corrected for the finite cutoff."}, "notes": ["Yb's 4f electrons are in the valence. Functionals often place such levels poorly, and we haven't tested rev-vdW-DF2 on them."], "structure": {"cell": {"a": 5.106}, "sites": [["Yb", "4a", 0, 0, 0]], "relaxed_in": "rev-vdW-DF2", "starting_structure": "a measured one from the Crystallography Open Database", "before_relaxation": {"space_group": "Fm-3m", "cell": {"a": 5.486}, "sites": [["Yb", "4a", 0, 0, 0]]}}, "values": {"volume_Å3_per_atom": 33.28, "density_g_per_cm3": 8.64, "formation_energy_eV_per_atom": 0.0, "band_gap_eV": 0.0, "magnetic_order": "none"}, "measured": ["Measured at an unlisted temperature: a = 5.486 Å (Spedding et al., Acta Crystallographica, 1956; COD 9010997). The relaxed volume is 19.4% smaller."], "notes_on_the_results": {"notes": ["Relaxed Yb: space group Fm-3m, 1 atom in the primitive cell, 33.28 Å³ per atom, 8.64 g/cm³", "Neighbours: Yb has 12 Yb at 3.61 Å [cuboctahedron].", "Formation energy: 0.000 eV per atom, from fcc Yb (space group Fm-3m).", "Magnetism: no moments. No lower state came from starting with parallel spins.", "Band gap (rev-vdW-DF2): none, so it is a metal. The density of states at the Fermi level, averaged over about 0.1 eV, is 0.87 per eV per atom."]}, "run_times": {"this_calculation": ["VASP, rev-vdW-DF2 single point, 3 runs (1 atom, light settings): from 23 s (11×11×11 k-mesh) to 25 s (11×11×11 k-mesh, spin-polarised) on 16 vCPUs (AMD EPYC), summing to 73 s.", "The learned potential PET-OMat, finite-difference Hessian to precondition DFT's relaxation, 3 runs (1 atom): 4 to 5 s each on 4 vCPUs (AMD EPYC), summing to 14 s.", "VASP, rev-vdW-DF2 relaxation, 3 runs (1 atom): from 87 s (15×15×15 k-mesh, 5 steps) to 2.2 min (6×6×6 k-mesh, 8 steps) on 16 vCPUs (Intel Xeon), summing to 5.5 min.", "VASP, rev-vdW-DF2 single point with band energies (1 atom, 11×11×11 k-mesh, bands at 134 k-points): 26 s on 16 vCPUs (AMD EPYC).", "Together these used 1.9 vCPU-hours."]}}